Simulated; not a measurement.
{"formula": "Sc8Ru2Al", "space_group": "Imm2", "property": "orbital make-up of the electronic states", "method": {"name": "r²SCAN, with Löwdin's projections of the states", "program": "our DFT code", "known_error": "In our tests on 61 crystals, our DFT code and VASP agreed within 0.05 eV on a centre and 1 point on a share nine times in ten, but another choice of orbitals often changes a share by 10 to 60% of itself, and typically moves a centre by 0.1 eV, or by 0.3 for an early metal's d and 0.7 for a metal's p."}, "notes": ["Our DFT code projects the states on free atoms' orbitals, made orthogonal by Löwdin's method, and our own script averages over energy, so counts and shares are approximate.", "A shell's centre is the mean energy of the middle 80% of its filled states, over all its element's atoms, and its marks are the means around their 10% and 90% points. Its count includes its share of the bonds, so a formally empty shell has one too.", "Energies are from the Fermi level, and states are counted down to −12 eV, or −17 for Sc 3d and Al 3p. A shell may have gaps between its marks, so its centre is a mean and needn't be a level. Weight in a distant band can pull a mark far out, and the centre too.", "Densities of states are of both spins, and are converged to about 5%, except beside narrow peaks and in dips. Those at the Fermi level are averaged over about 0.1 eV, so beside a steep edge they take in its tail.", "The rest of the states lies in shells that aren't named, such as most elements' outer s, or in no orbital, as between the atoms. Most metals' empty p shells aren't projected on, so their neighbours' counts and shares take in part of that weight.", "The d shell of Sc is wide enough to take in part of the neighbours' states, so its weight in the filled states and at the Fermi level can be too high."], "structure": {"cell": {"a": 4.864, "b": 14.676, "c": 6.434}, "sites": [["Sc", "2a", 0, 0, 0], ["Sc", "2b", 0, 0.5, 0.2285], ["Sc", "4d", 0, 0.1691, 0.646], ["Sc", "4d", 0, 0.2083, 0.1111], ["Sc", "4d", 0, 0.3884, 0.7876], ["Ru", "4d", 0, 0.3301, 0.4108], ["Al", "2a", 0, 0, 0.4339]], "relaxed_in": "r²SCAN", "starting_structure": "a calculated one from the Alexandria database"}, "values": {"filled_shells": {"Sc 3d": {"electrons_per_atom": 1.8, "centre_eV": -1.46, "lower_mark_eV": -2.9, "upper_mark_eV": -0.2}, "Ru 4d": {"electrons_per_atom": 7.5, "centre_eV": -2.13, "lower_mark_eV": -2.7, "upper_mark_eV": -1.4}, "Al 3p": {"electrons_per_atom": 2.9, "centre_eV": -2.03, "lower_mark_eV": -3.7, "upper_mark_eV": -0.8}}, "states_at_the_fermi_level_per_eV_per_atom": 0.71, "mean_states_per_eV_per_atom_in_ranges_from_the_fermi_level": {"−1.5 to 0 eV": 0.72, "−0.3 to 0 eV": 0.78, "0 to 0.3 eV": 0.57, "0 to 1.5 eV": 1.15}, "shares_at_the_fermi_level_percent": {"Sc 3d": 71, "Ru 4d": 6, "Al 3p": 2, "the rest": 21}, "states_at_the_fermi_level_per_eV_per_atom_of_its_element": {"Sc 3d": 0.7, "Ru 4d": 0.23, "Al 3p": 0.18}}, "ground_state": {"method": "r²SCAN", "program": "our DFT code", "energy_above_hull_meV_per_atom": 44, "magnetic_order": "none"}, "notes_on_the_results": {"notes": ["Within 1.5 eV of the Fermi level the density of states, per eV and atom and averaged over about 0.1 eV, is highest (1.71) at +1.30 eV. Within 1.5 eV of the Fermi level it is lowest (0.39) at −1.35 eV."]}, "run_times": {"this_property": ["Our DFT code, r²SCAN single point with density of states (11 atoms, 8×8×8 k-mesh, 14×14×14 k-mesh for the density of states): 56 s on 16 vCPUs (AMD EPYC)."]}}